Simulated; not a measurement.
{"formula": "CaPdSeO6", "space_group": "P312", "property": "effective masses", "method": {"name": "r²SCAN without spin–orbit coupling or phonons, as the bare bands' conductivity masses, averaged over each edge's carriers at 300 K", "program": "The DFT code and BoltzTraP2 26.3.1"}, "notes": ["A carrier's mass is the harmonic mean over directions.", "The distance to the next band is the least at one k-point, among the states within 0.1 eV of the edge.", "Coordinates of k are in the reciprocal axes of the conventional cell.", "The remaining notes are on the crystal's structure and ground state.", "In our tests on compounds of Rh, Ir, Pd, Pt or Au with oxygen or a halogen, the gap in r²SCAN was typically 30 to 50% narrower than HSE06's, which may itself be too wide."], "caution": "Some of these results are doubtful; see the notes after them.", "values": {"electron_mass_mₑ": 3.6, "electron_masses_by_direction_mₑ": {"in the ab plane": 2.8, "along c": 8.0}, "electron_density_of_states_mass_mₑ": 5.8, "effective_density_of_conduction_states_at_300_K_per_cm3": 3.5e+20, "conduction_bottom_at": "near k = (0.67, −0.33, 0.25)", "distance_to_the_next_conduction_band_eV": 0.32, "hole_mass_mₑ": 5.3, "hole_masses_by_direction_mₑ": {"in the ab plane": 7.1, "along c": 3.5}, "hole_density_of_states_mass_mₑ": 7.9, "effective_density_of_valence_states_at_300_K_per_cm3": 5.6e+20, "valence_top_at": "near k = (0.33, 0.33, 0.04)", "distance_to_the_next_valence_band_eV": 0.03}, "structure": {"cell": {"a": 4.998, "c": 5.026}, "sites": [["Ca", "1a", 0, 0, 0], ["Pd", "1d", "1/3", "2/3", 0.5], ["Se", "1f", "2/3", "1/3", 0.5], ["O", "6l", 0.3812, 0.0272, 0.7058]], "relaxed_in": "r²SCAN", "starting_structure": "a calculated one from the Alexandria database"}, "ground_state": {"method": "r²SCAN", "program": "dft", "energy_above_hull_meV_per_atom": 60, "magnetic_order": "none"}, "notes_on_the_results": {"on_the_method": {"known_error": "We have no test on bands as narrow as its electrons' and holes', whose masses depend strongly on the functional, and whose real carriers often hop as small polarons."}}, "run_times": {"this_property": ["r²SCAN single point with band energies, 3 runs (9 atoms, 96 k-points): from 8 s (bands at 5 k-points) to 13 s (bands at 81 k-points) on 4 vCPUs (AMD EPYC), summing to 30 s.", "r²SCAN single point with band energies, 3 runs (9 atoms, 96 k-points): from 9 s to 15 s (both of those: bands at 320 k-points) on 16 vCPUs (AMD EPYC), summing to 37 s.", "BoltzTraP2, band interpolation and Boltzmann transport (9 atoms, 4 bands, 331 irreducible k-points): 8 s on 4 vCPUs (AMD EPYC).", "Together these used 12 vCPU-minutes."]}}